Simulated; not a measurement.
{"formula": "Cs2LiPO4", "space_group": "Cmc2_1", "property": "elastic stiffness", "method": {"name": "r²SCAN, from the stresses under strains of about 1% with the atoms relaxed, at 0 K", "program": "dft", "known_error": "In our tests of r²SCAN on semiconductors and insulators without moments, the bulk modulus was typically 6% from the measured one (167 crystals), and the shear modulus 4%, mostly too high (57)."}, "notes": ["The constants are the independent ones, in Voigt's notation, with x along a and y in the plane of a and b.", "The first three moduli are a polycrystal's, as Hill's means of Reuss's and Voigt's bounds, and they give the sound speeds and the Debye temperature. The hydrostatic bulk modulus is a single crystal's, in the limit of zero pressure. The minimum conductivity is Cahill's estimate of what vibrations alone would carry in the same solid fully disordered, at high temperature, and isn't the crystal's.", "An elastically stable crystal can still have unstable vibrations.", "The remaining notes are on the crystal's structure and ground state.", "The gap in r²SCAN is typically 20 to 30% too narrow, by our tests."], "caution": "Some of these results are doubtful; see the notes after them.", "structure": {"cell": {"a": 5.831, "b": 12.094, "c": 8.043}, "sites": [["Cs", "4a", 0, 0.0746, 0], ["Cs", "4a", 0, 0.3962, 0.1411], ["Li", "4a", 0, 0.209, 0.4114], ["P", "4a", 0, 0.2957, 0.697], ["O", "4a", 0, 0.1705, 0.6522], ["O", "4a", 0, 0.358, 0.5282], ["O", "8b", 0.2177, 0.3253, 0.7976]], "relaxed_in": "r²SCAN", "starting_structure": "a calculated one from the Open Quantum Materials Database"}, "values": {"bulk_modulus_GPa": 32.7, "shear_modulus_GPa": 15.1, "young_modulus_GPa": 39.2, "poisson_ratio": 0.3, "elastically_stable": true, "elastic_constants_GPa": {"C11": 94.2, "C12": 18.6, "C13": 15.0, "C22": 46.2, "C23": 17.2, "C33": 62.5, "C44": 5.5, "C55": 16.7, "C66": 14.8}, "density_g_per_cm3": 4.31, "hydrostatic_bulk_modulus_GPa": 31.5, "bulk_modulus_bounds_GPa": [31.5, 33.8], "shear_modulus_bounds_GPa": [12.6, 17.5], "universal_anisotropy_index": 2.0, "bulk_over_shear_modulus": 2.17, "young_moduli_along_x_y_z_GPa": [85.5, 39.2, 55.3], "linear_compressibilities_along_x_y_z_per_TPa": [5.93, 15.4, 10.3], "longitudinal_sound_speed_km_per_s": 3.5, "transverse_sound_speed_km_per_s": 1.87, "mean_sound_speed_km_per_s": 2.09, "debye_temperature_K": 239, "minimum_lattice_thermal_conductivity_W_per_m_K": 0.59}, "ground_state": {"method": "r²SCAN", "program": "dft", "energy_above_hull_meV_per_atom": 0, "magnetic_order": "none"}, "notes_on_the_results": {"notes": ["The crystal is so anisotropic that its polycrystal's shear modulus, and what follows from that, is only a rough guide."]}, "run_times": {"this_property": ["r²SCAN relaxation in a fixed cell for the elastic constants, 7 runs (16 atoms, 72 k-points): from 9 s (2 steps) to 26 s (5 steps) on 16 vCPUs (AMD EPYC), summing to 2.1 min."]}}